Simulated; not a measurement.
{"formula": "Ge0.25Ir0.75O2", "space_group": "P4_2/mnm", "property": "random alloy", "of": {"alloy": "Ge1-xIrxO2", "x": 0.75}, "method": {"name": "r²SCAN on a special quasirandom cell of 60 atoms, at 0 K and without the entropy of mixing", "program": "The DFT code (the second only in the runs whose times name it), and icet 4.0 for the arrangement", "known_error": "We have no test on such alloys, and in our tests on six alloys of two metals, the mixing energy missed the measured or fitted one by 17 meV per atom on average, and by 48 in Cu–Au."}, "notes": ["In our tests on metals, r²SCAN made strong magnets' moments 14% too large on average, and gave moments to many that have no magnetic order, which can also shift a mixing energy.", "Without a U, r²SCAN's gap in a compound with moments on an open d shell can be several times too narrow, or missing.", "Spin–orbit coupling is left out, though it is strong on Ir, and can change or remove the moments, and with them the order and any gap.", "The distances are means over each shared site's 6 nearest atoms.", "The formation energy is relative to fcc Ir, diamond Ge and O₂ molecules.", "Our list of phases has no other structure of this formula, so none was compared."], "structure": {"cell": {"a": 4.476, "c": 3.095}, "sites": [[{"Ge": 0.25, "Ir": 0.75}, "2a", 0, 0, 0], ["O", "4f", 0.3074, 0.3074, 0]], "relaxed_in": "r²SCAN", "starting_structure": "one between the relaxed GeO2 and IrO2, both begun in the structure of GeO2, which is a measured one from the Crystallography Open Database"}, "values": {"mixing_energy_meV_per_atom": 27.7, "interaction_parameter_eV_per_shared_site": 0.443, "formation_energy_eV_per_atom": -1.139, "net_spin_moment_μB_per_atom": 0.02, "mean_sizes_of_spin_moments_in_atomic_spheres_μB": {"Ir": 0.1}, "density_g_per_cm3": 10.41, "volume_Å3_per_atom": 10.33, "volume_above_vegards_law_percent": 0.6, "mean_nearest_neighbour_distances_Å": {"Ge–O": 1.91, "Ir–O": 1.98}}, "ground_state": {"method": "r²SCAN", "program": "dft", "energy_above_hull_meV_per_atom": 28}, "notes_on_the_results": {"notes": ["The cell has no gap in r²SCAN, so HSE06 wasn't run.", "The mixing energy takes the end members on the cell's own k-points, and would be 27.8 meV per atom with them on their usual meshes. In our tests on small cells of metals, the k-points left errors of up to 4 meV per atom in the mixing energy.", "Neither end member was found to have moments. The cell was first relaxed without spin, and then again from 3 μB on each Ir, all parallel. That ended 0.62 meV per atom lower, and gives the values. No other start was tried, so a lower state may exist. A run without spin in both builds of the DFT code puts its energy on the end members' scale, which shifts it by 0.03 meV per atom.", "Of its spins of over 0.2 μB, 1 of the 4 on Ir ended against the net moment, and 1 of the 4 on Ir had turned over.", "The structure is the supercell's average, in GeO2's symmetry, and the atoms lie up to 0.12 Å from its sites. A learned potential took the relaxation's first steps, and DFT finished it."]}, "run_times": {"this_property": ["r²SCAN single point, 18 runs: from 4 s (6 atoms, 300 k-points, light settings) to 84 s (12 atoms, 160 k-points, spin-polarised, light settings) on 4 vCPUs, summing to 8.8 min.", "r²SCAN single point, 4 runs: from 15 s (12 atoms, 192 k-points, spin-polarised, light settings) to 5.9 min (60 atoms, 168 k-points) on 16 vCPUs, summing to 6.8 min.", "r²SCAN relaxation (6 atoms, 160 k-points, 5 steps): 5 s on 4 vCPUs (AMD EPYC).", "r²SCAN relaxation, 3 runs: from 24 s (6 atoms, 588 k-points, spin-polarised, 5 steps) to 15 min (60 atoms, 80 k-points, 6 steps) on 16 vCPUs, summing to 16 min.", "r²SCAN single point with band energies, 3 runs (6 atoms): from 1 s (160 k-points, bands at 3 k-points) to 17 s (648 k-points, bands at 312 k-points) on 4 vCPUs, summing to 23 s.", "The learned potential PET-MAD, first guess at the structure, which DFT may not use (6 atoms): 14 s on 4 vCPUs (Intel Xeon).", "The learned potential PET-MAD, relaxations of the shaken end members, with the choice of their supercell (60 atoms): 31 s on 4 vCPUs (Intel Xeon).", "icet and the learned potential PET-MAD, search for a special quasirandom structure, and its relaxation to start DFT from (60 atoms): 38 s on 4 vCPUs (Intel Xeon).", "r²SCAN single point, 2 runs (60 atoms, spin-polarised): 9.8 min (168 k-points) and 15 min (80 k-points) on 16 vCPUs (Intel Xeon).", "r²SCAN single point (60 atoms, 80 k-points): 8.6 min on 4 vCPUs (Intel Xeon).", "r²SCAN relaxation (60 atoms, 80 k-points, spin-polarised, 4 steps): 9.8 min on 16 vCPUs (Intel Xeon).", "Together these used 17 vCPU-hours.", "Its runs, timed or not, include those on its pure end members."]}}